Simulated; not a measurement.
{"formula": "BaNiMo2O8", "space_group": "R-3", "property": "magnetic ground state among collinear orders", "method": {"name": "r²SCAN+U (U = 2.4 eV on Ni and 2.7 eV on Mo)", "program": "dft", "known_error": "On oxides and halides with a U in our tests, it told rightly whether a magnet has a net moment or is an antiferromagnet in 158 of 184, missed measured ordered moments by 0.3 μB on average, and gave an order to 10 of 11 that really have none. Its competing phases and elements may have used any of our builds. Put on one zero, their energies agreed within 0.13 meV per atom in nine of ten, but about one magnetic run in fifty ended in another state."}, "notes": ["The moments are spins alone, and a site's is that within a sphere whose radius is about 0.4 of its atom's shortest bond.", "In our tests on oxides of divalent Mn or Ni, the gap in r²SCAN with a U was mostly too narrow, by up to 1.8 eV."], "caution": "Some of these results are doubtful; see the notes after them.", "structure": {"cell": {"a": 5.174, "c": 22.037}, "sites": [["Ba", "3a", 0, 0, 0], ["Ni", "3b", 0, 0, 0.5], ["Mo", "6c", 0, 0, 0.2391], ["O", "6c", 0, 0, 0.3192], ["O", "18f", 0.0048, 0.3437, 0.1132]], "relaxed_in": "r²SCAN+U (U = 2.4 eV on Ni and 2.7 eV on Mo)", "starting_structure": "a calculated one from the Alexandria database"}, "values": {"magnetic_order": "ferromagnetic", "kind_of_order_is_decided_in_this_method": false, "net_moment_μB_per_formula_unit": 2.0, "magnetisation_T": 0.14, "site_moments_μB": {"Ni": 1.71}, "list_of_orders": [{"order": "spins opposed in none of the Ni–Ni pairs at 5.17 Å and all at 7.93 Å", "energy_meV_per_magnetic_atom": 0.0}, {"order": "parallel spins", "energy_meV_per_magnetic_atom": 0}, {"order": "spins opposed in 2/3 of the Ni–Ni pairs at 5.17 Å and 1/3 at 7.93 Å", "energy_meV_per_magnetic_atom": 1.6}, {"order": "spins opposed in 2/3 of the Ni–Ni pairs at 5.17 Å and half at 7.93 Å", "energy_meV_per_magnetic_atom": 1.6}]}, "ground_state": {"method": "r²SCAN+U", "program": "dft", "energy_above_hull_meV_per_atom": 74}, "notes_on_the_results": {"notes": ["By their coarse meshes of k-points, the list's energies can be several meV off.", "The magnetic order is undecided, since the lowest states are too close to rank with confidence. One of them has opposed spins and no net moment, and the values are for another.", "This is the lowest state found from six collinear starts. The list's distances and energies, per Ni, are from rougher runs with fewer k-points, on the structure relaxed from parallel spins. With the full k-points, and relaxed only where that promised a gain, the best other state lies within 0.1 meV per Ni of it. The list leaves out further states, from +1.6 up."]}}